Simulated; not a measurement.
{"formula": "Sc8Ru2Au", "space_group": "Imm2", "property": "Mössbauer parameters", "of": {"nucleus": "99Ru"}, "method": {"name": "r²SCAN", "program": "dft", "known_error": "In our tests its isomer shifts missed 11 measured ones by 0.06 mm/s on average, of a range of 1.9."}, "notes": ["The parameters are for atoms at rest. Velocities are for the γ ray of 89.4 keV. The coupling is eQVzz, for the excited level's tabulated quadrupole moment Q of +231 mb (Stone, IAEA, INDC(NDS)-0833, 2021).", "The isomer shift is against Ru metal, from the density at the nucleus by a straight line that is fitted to the measured shifts of 11 sites. Four of those are complex ions, which we calculated in salts of our own choice. We haven't compared this nucleus's calculated couplings with measured ones.", "Spin–orbit coupling is left out, which can move the gradients at and beside Au. In our tests it moved some heavy elements' by next to nothing, and Bi's in Bi₂Se₃ by over half."], "values": {"sites": {"Ru": {"isomer_shift_mm_per_s": 0.18, "quadrupole_coupling_mm_per_s": 0.76, "Vzz_1e21_V_per_m2": 9.86, "asymmetry": 0.17, "Vzz_axis": "towards a neighbouring Sc"}}}, "structure": {"cell": {"a": 4.806, "b": 14.636, "c": 6.425}, "sites": [["Sc", "2a", 0, 0, 0], ["Sc", "2b", 0, 0.5, 0.2099], ["Sc", "4d", 0, 0.1613, 0.6303], ["Sc", "4d", 0, 0.2089, 0.095], ["Sc", "4d", 0, 0.3883, 0.7751], ["Ru", "4d", 0, 0.3296, 0.3988], ["Au", "2a", 0, 0, 0.4177]], "relaxed_in": "r²SCAN", "starting_structure": "a calculated one from the Alexandria database"}, "ground_state": {"method": "r²SCAN", "program": "dft", "energy_above_hull_meV_per_atom": 23, "magnetic_order": "none"}, "notes_on_the_results": {"notes": ["By Löwdin's projections, Ru's d orbitals hold 7.61 electrons, and dxy + dx²−y² − (dxz + dyz)/2 − dz² is −0.02, with z along the axis of Vzz. These counts move charge from anions to cations, so they compare only between sites with like neighbours, and to about 0.03 electron. A positive imbalance makes Vzz more positive, but uneven p orbitals, which aren't counted, often outweigh it."]}, "run_times": {"this_property": ["r²SCAN single point with electric field gradients, 2 runs (11 atoms): 16 s (432 k-points) and 29 s (1,024 k-points) on 16 vCPUs (AMD EPYC).", "r²SCAN single point (11 atoms, 432 k-points): 27 s on 16 vCPUs (Intel Xeon).", "Together these used 19 vCPU-minutes."]}}